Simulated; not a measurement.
{"formula": "Ag6CuF12", "space_group": "P-1", "property": "magnetic ground state among collinear orders", "method": {"name": "r²SCAN+U (U = 3 eV on Cu)", "program": "dft", "known_error": "It can choose the wrong order, or give one to a crystal that really has none, and on three antiferromagnets of divalent Cu in our tests, r²SCAN with a U made the strongest coupling 1.3 to 1.9 times the measured one. Its competing phases and elements may have used any of our builds. Put on one zero, their energies agreed within 0.13 meV per atom in nine of ten, but about one magnetic run in fifty ended in another state."}, "notes": ["The moments are spins alone, and a site's is that within a sphere whose radius is about 0.4 of its atom's shortest bond.", "A label such as Ag2 counts that element's sites, in the structure's order.", "Where Cu is beyond divalent, the gap and the moments can be false: r²SCAN with a U gave both to LaCuO₃, whose films are paramagnetic metals (Wang et al., arXiv:2504.07369, 2025).", "With a U, an order of the d orbitals can distort a crystal far more than it really does."], "caution": "Some of these results are doubtful; see the notes after them.", "values": {"magnetic_order": "antiferromagnetic", "kind_of_order_is_decided_in_this_method": false, "net_moment_μB_per_formula_unit": 0.0, "site_moments_μB": {"Ag2": [0.39, -0.39], "Ag3": [0.22, -0.22], "Ag1": [0.47, -0.47], "Cu": [0.82, -0.82], "F6": [0.09, -0.09], "F5": [0.17, -0.17], "F4": [0.04, -0.04], "F1": [0.13, -0.13]}, "list_of_orders": [{"order": "parallel spins (1.1 μB on Cu)", "energy_meV_per_magnetic_atom": 0}, {"order": "Ag opposed to Cu (spins opposed in all of the Ag–Cu pairs at 3.65 Å, none of the Ag–Ag pairs at 3.66 Å, none at 3.83 Å, none at 3.84 Å and all of the Ag–Cu pairs at 3.94 Å) (1.1 μB on Cu)", "energy_meV_per_magnetic_atom": 4.3}, {"order": "spins opposed in 1/3 of the Ag–Cu pairs at 3.65 Å, 1/4 of the Ag–Ag pairs at 3.66 Å, 1/6 at 3.83 Å, 1/3 at 3.84 Å and 1/6 of the Ag–Cu pairs at 3.94 Å (1.0 μB on Cu)", "energy_meV_per_magnetic_atom": 6.1}, {"order": "the ground state's order (spins opposed in 1/3 of the Ag–Cu pairs at 3.65 Å, half of the Ag–Ag pairs at 3.66 Å, all at 3.83 Å, none at 3.84 Å and 2/3 of the Ag–Cu pairs at 3.94 Å)", "energy_meV_per_magnetic_atom": 11.6}]}, "structure": {"cell": {"a": 6.514, "b": 6.532, "c": 6.708, "alpha": 100.66, "beta": 101.64, "gamma": 98.54}, "sites": [["Ag", "2i", 0.1436, 0.2971, 0.6018], ["Ag", "2i", 0.2844, 0.595, 0.1379], ["Ag", "2i", 0.3944, 0.8641, 0.7069], ["Cu", "1a", 0, 0, 0], ["F", "2i", 0.0225, 0.9157, 0.6788], ["F", "2i", 0.0765, 0.2916, 0.9767], ["F", "2i", 0.1605, 0.6067, 0.4118], ["F", "2i", 0.2908, 0.972, 0.0717], ["F", "2i", 0.3545, 0.5725, 0.8346], ["F", "2i", 0.4348, 0.1839, 0.6171]], "relaxed_in": "r²SCAN+U (U = 3 eV on Cu)", "starting_structure": "a calculated one from the Alexandria database"}, "ground_state": {"method": "r²SCAN+U", "program": "dft", "energy_above_hull_meV_per_atom": 21}, "notes_on_the_results": {"notes": ["By their coarse meshes of k-points, the list's energies can be several meV off.", "The crystal's relaxation began in space group R-3 with 19 atoms in the primitive cell, and didn't keep that symmetry.", "The magnetic order is undecided, since the lowest states are too close to rank with confidence. One of them has a net moment of 5.0 μB per formula unit, and the values are for another. Spins are opposed in half of the Ag1–Ag3 pairs at 3.58 Å and in none of the Ag2–Cu pairs at 3.60 Å. The pairs that F bridges at over 140° are Ag–F–Cu at 3.90 Å (143°) and 3.92 Å (141°), all opposed.", "This is the lowest state found from 23 collinear starts. The list's distances and energies, per Ag or Cu atom, are from rougher runs with fewer k-points, on the structure to which parallel spins first relaxed. With the two compared states relaxed and with the full k-points, this state lies 0.2 meV per Ag or Cu atom below parallel spins. The list leaves out further states, from +10.2 up.", "This order ends lower than in the list, after a relaxation that strains the crystal by up to 3.0% and shifts atoms by up to 0.21 Å.", "Parallel spins gain 10.3 meV per Ag or Cu atom on leaving the crystal's symmetry, under which the electrons share a degenerate level's orbitals equally. That comes from filling some of those orbitals rather than others, together with the distortion, and mostly from the filling if the atoms hardly move. The comparison of the orders allows for it.", "The electrons with a U may settle in several states, and this is the lowest that a search found in this cell. The orbitals with a U have less symmetry than the starting structure, and the atoms were free to follow.", "The crystal has moments on Ag, which has no U, and in our tests on such compounds so narrow a gap in r²SCAN+U was typically a seventh of HSE06's."]}}